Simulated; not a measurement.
{"formula": "TeSe", "space_group": "P2_12_12_1", "property": "spin–orbit splittings at the band edges", "method": {"name": "r²SCAN with spin–orbit coupling", "program": "dft", "known_error": "In our tests on 11 semiconductors with no atom heavier than tellurium, r²SCAN's split-off energies were typically 5% under the measured ones (in Carrier and Wei, arXiv:cond-mat/0403409), while its gaps are usually too narrow, and its spin splittings have had only one test against measurement (Sakano et al., arXiv:1205.3005)."}, "notes": ["The bands, and so the gap, were made self-consistent with spin–orbit coupling, with no atom moved.", "Coordinates of k are in the reciprocal axes of the conventional cell.", "The remaining notes are on the crystal's structure and ground state.", "Without spin–orbit coupling, a narrow gap in r²SCAN+rVV10 of a compound of Sb, Te, Hg or Tl can be too wide as well as too narrow."], "values": {"r²SCAN_gap_without_the_coupling_eV": 0.9, "r²SCAN_gap_with_the_coupling_eV": 0.84, "valence_top_at": "near k = (0, 0.46, 0)", "conduction_bottom_at": "near k = (0.42, 0.25, 0)", "valence_spin_splitting_meV": 11, "valence_spin_splitting_coefficient_α_eV_Å": 0.16, "conduction_spin_splitting_meV": 10}, "measured": ["Measured on Se0.5Te0.5 (alloy, P3121): optical gap 0.75 eV (approximate, nominal composition, optical absorption)."], "structure": {"cell": {"a": 6.695, "b": 7.568, "c": 11.015}, "sites": [["Te", "4a", 0.2242, 0.0316, 0.396], ["Te", "4a", 0.2333, 0.6391, 0.1926], ["Se", "4a", 0.0915, 0.5733, 0.5513], ["Se", "4a", 0.1206, 0.0679, 0.6167]], "relaxed_in": "r²SCAN+rVV10", "starting_structure": "a calculated one from the Alexandria database"}, "ground_state": {"method": "r²SCAN+rVV10", "program": "dft", "energy_above_hull_meV_per_atom": 83, "magnetic_order": "none"}, "notes_on_the_results": {"notes": ["Without the coupling, neither edge is a threefold level that lies clear of the other bands, so no split-off energy is given.", "Spins at the valence edge: the band's two branches lie 11 meV apart. The edge lies 0.035 Å⁻¹ from the zone-boundary point k = (0, 0.5, 0), where time reversal makes them meet, and 2.2 meV higher than the band there. Near that point they part by 2αk, with a linear coefficient α of 0.16 eV Å along [0 1 0] and next to nothing across it. The spins keep mostly to one axis, along [0 1 0]. Their component along it makes up 100% of their squared length, with each direction of k weighted by its splitting squared. Rashba's pattern makes up 0% of the spins' squared length, with the same weights.", "Spins at the conduction edge: the band's two branches lie 9.9 meV apart. The edge is a valley away from the k-points at which time reversal makes them meet, so it has no linear coefficient. Of such points the band comes nearest to the edge at the zone-boundary point k = (0.5, 0, 0), 8.5 meV higher, near which its branches part by 2αk, with α of 0.34 eV Å along [1 0 0] and next to nothing across it.", "The remaining notes are on the crystal's structure and ground state.", "Another structure of this formula, one from the Materials Project in space group P1, lies 81 meV per atom below the crystal."]}, "run_times": {"this_property": ["r²SCAN single point, 2 runs (16 atoms): 20 s (18 k-points) and 53 s (72 k-points) on 4 vCPUs (AMD EPYC).", "r²SCAN single point with band energies, 3 runs (16 atoms, 54 k-points): from 23 s (bands at 24 k-points) to 39 s (bands at 71 k-points) on 16 vCPUs (AMD EPYC), summing to 86 s.", "r²SCAN+SOC single point with band energies (16 atoms, 36 k-points, with a search for the band edges over many further k-points): 2.9 min on 16 vCPUs (AMD EPYC).", "Together these used 74 vCPU-minutes."]}}